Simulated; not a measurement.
{"formula": "ZnGa11", "space_group": "P6/mmm", "property": "orbital make-up of the electronic states", "method": {"name": "r²SCAN, with Löwdin's projections of the states", "program": "our DFT code", "known_error": "In our tests on 61 crystals, our DFT code and VASP agreed within 0.05 eV on a centre and 1 point on a share nine times in ten, but another choice of orbitals often changes a share by 10 to 60% of itself, and typically moves a centre by 0.1 eV, or by 0.3 for an early metal's d and 0.7 for a metal's p."}, "notes": ["Our DFT code projects the states on free atoms' orbitals, made orthogonal by Löwdin's method, and our own script averages over energy, so counts and shares are approximate.", "A shell's centre is the mean energy of the middle 80% of its filled states, over all its element's atoms, and its marks are the means around their 10% and 90% points. Its count includes its share of the bonds, so a formally empty shell has one too.", "In our tests against measurement (in arXiv:1505.05245 and arXiv:2007.11150), r²SCAN put the d states of Zn and Cd 1.6 to 3.2 eV too high.", "Energies are from the Fermi level, and states are counted down to −17 eV. A shell may have gaps between its marks, so its centre is a mean and needn't be a level. Weight in a distant band can pull a mark far out, and the centre too.", "Densities of states are of both spins, and are converged to about 5%, except beside narrow peaks and in dips. Those at the Fermi level are averaged over about 0.1 eV, so beside a steep edge they take in its tail.", "The rest of the states lies in shells that aren't named, such as most elements' outer s, or in no orbital, as between the atoms. Most metals' empty p shells aren't projected on, so their neighbours' counts and shares take in part of that weight."], "structure": {"cell": {"a": 9.425, "c": 2.786}, "sites": [["Zn", "1a", 0, 0, 0], ["Ga", "2c", "1/3", "2/3", 0], ["Ga", "3f", 0.5, 0, 0], ["Ga", "6m", 0.1674, 0.3348, 0.5]], "relaxed_in": "r²SCAN", "starting_structure": "a calculated one from the Alexandria database"}, "values": {"filled_shells": {"Zn 3d": {"electrons_per_atom": 10.0, "centre_eV": -7.53, "lower_mark_eV": -7.9, "upper_mark_eV": -7.1}, "Ga 4s": {"electrons_per_atom": 1.2, "centre_eV": -5.26, "lower_mark_eV": -10.0, "upper_mark_eV": -1.1}, "Ga 4p": {"electrons_per_atom": 1.8, "centre_eV": -4.37, "lower_mark_eV": -9.4, "upper_mark_eV": -0.7}}, "states_at_the_fermi_level_per_eV_per_atom": 0.36, "mean_states_per_eV_per_atom_in_ranges_from_the_fermi_level": {"−1.5 to 0 eV": 0.37, "−0.3 to 0 eV": 0.39, "0 to 0.3 eV": 0.36, "0 to 1.5 eV": 0.38}, "shares_at_the_fermi_level_percent": {"Ga 4p": 66, "Ga 4s": 27, "the rest": 7}, "states_at_the_fermi_level_per_eV_per_atom_of_its_element": {"Zn 3d": 0.008, "Ga 4s": 0.11, "Ga 4p": 0.26}}, "ground_state": {"method": "r²SCAN", "program": "our DFT code", "energy_above_hull_meV_per_atom": 162, "magnetic_order": "none"}, "notes_on_the_results": {"notes": ["Within 1.5 eV of the Fermi level the density of states, per eV and atom and averaged over about 0.1 eV, is highest (0.44) at +1.10 eV. Within 1.5 eV of the Fermi level it is lowest (0.33) at +0.40 eV."]}, "run_times": {"this_property": ["Our DFT code, r²SCAN single point with density of states (12 atoms, 325 k-points, 1,472-point k-mesh for the density of states): 17 s on 16 vCPUs (AMD EPYC)."]}}